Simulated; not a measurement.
{"formula": "Sc2Au3Zn5", "space_group": "Cmc2_1", "property": "plasma frequency and Fermi velocity", "method": {"name": "r²SCAN", "program": "The DFT code and BoltzTraP2 26.3.1", "known_error": "In our tests on 28 metals, its plasma frequencies missed the measured ones by 13% in the median and were mostly too high, most of all in the magnets Fe and FeSn, at 1.7 and 2.6 times the measured."}, "notes": ["BoltzTraP2 interpolated the bands from 307 irreducible k-points. The sums over the Fermi surface are at 300 K, without spin–orbit coupling. The plasma frequency is Drude's, unscreened. All electrons are taken to have one mean free path λ, which isn't calculated. Correlations that make electrons heavier are left out."], "caution": "The crystal's structure or ground state is in some doubt; see the notes after the results.", "values": {"plasma_frequency_eV": 3.12, "rms_fermi_velocity_1e5_m_per_s": 4.17, "resistivity_times_mean_free_path_1e-16_ohm_m2": 22.3, "lowest_plasma_frequency_eV": 1.78, "highest_plasma_frequency_eV": 4.2, "resistivity_times_mean_free_path_along_best_axis_1e-16_ohm_m2": 13.1, "resistivity_times_mean_free_path_along_worst_axis_1e-16_ohm_m2": 54.5}, "structure": {"cell": {"a": 4.376, "b": 23.717, "c": 6.645}, "sites": [["Sc", "4a", 0, 0.0172, 0], ["Sc", "4a", 0, 0.3159, 0.1269], ["Au", "4a", 0, 0.1112, 0.7356], ["Au", "4a", 0, 0.2784, 0.6694], ["Au", "4a", 0, 0.4524, 0.7872], ["Zn", "4a", 0, 0.1045, 0.342], ["Zn", "4a", 0, 0.2006, -0.0439], ["Zn", "4a", 0, 0.2094, 0.3661], ["Zn", "4a", 0, 0.3791, 0.5044], ["Zn", "4a", 0, 0.4449, 0.1813]], "relaxed_in": "r²SCAN", "starting_structure": "a calculated one from the Alexandria database"}, "ground_state": {"method": "r²SCAN", "program": "dft", "energy_above_hull_meV_per_atom": 41, "magnetic_order": "none"}, "notes_on_the_results": {"notes": ["The plasma frequency is 4.20 eV along a, 2.91 along c and 1.78 along b, with a root mean square of 3.12. On their own k-mesh, these sums have 0.37 states per eV and atom at the Fermi level.", "The resistivity times λ is 13.1 × 10⁻¹⁶ Ω m² along a, 25.4 along c and 54.5 along b, with a harmonic mean of 22.3.", "The remaining notes are on the crystal's structure and ground state.", "The crystal's relaxation moved far from the starting structure."]}, "run_times": {"this_property": ["r²SCAN single point with band energies, 5 runs (20 atoms, 162 k-points): from 25 s (bands at 62 k-points) to 2.7 min (bands at 320 k-points) on 16 vCPUs, summing to 7.5 min.", "BoltzTraP2, band interpolation and Boltzmann transport, 3 runs (20 atoms, 12 bands): from 3 s (125 irreducible k-points) to 6 s (307 irreducible k-points) on 4 vCPUs (AMD EPYC), summing to 13 s.", "Together these used 2.0 vCPU-hours."]}}